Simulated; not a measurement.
{"formula": "Zr3AgO", "space_group": "Pm-3m", "property": "magnetic ground state among collinear orders", "method": {"name": "r²SCAN", "program": "dft", "known_error": "On metals with no moment on V to Ni or in an f shell in our tests, it told rightly whether a magnet has a net moment or is an antiferromagnet in 4 of 7, gave moments to 7 of 18 that have no magnetic order, and made weak magnets' moments several times too large. Its competing phases and elements may have used any of our builds. Put on one zero, their energies agreed within 0.13 meV per atom in nine of ten, but about one magnetic run in fifty ended in another state."}, "notes": ["The moments are spins alone, and a site's is that within a sphere whose radius is about 0.4 of its atom's shortest bond.", "The polarisation is averaged over about 0.1 eV."], "caution": "Some of these results are doubtful; see the notes after them.", "structure": {"cell": {"a": 4.448}, "sites": [["Zr", "3c", 0, 0.5, 0.5], ["Ag", "1a", 0, 0, 0], ["O", "1b", 0.5, 0.5, 0.5]], "relaxed_in": "r²SCAN", "starting_structure": "a calculated one from the Alexandria database"}, "values": {"magnetic_order": "ferromagnetic", "kind_of_order_is_decided_in_this_method": false, "net_moment_μB_per_formula_unit": 0.37, "magnetisation_T": 0.049, "site_moments_μB": {"Zr": 0.05}, "spin_polarisation_at_fermi_level_percent": 22, "list_of_orders": [{"order": "no moments", "energy_meV_per_magnetic_atom": -0.7}, {"order": "parallel spins", "energy_meV_per_magnetic_atom": 0}]}, "ground_state": {"method": "r²SCAN", "program": "dft", "energy_above_hull_meV_per_atom": 128}, "notes_on_the_results": {"notes": ["By their coarse meshes of k-points, the list's energies can be several meV off.", "The magnetic order is undecided, since the lowest states are too close to rank with confidence. One of them has no moments, and the values are for another. The pairs that O bridges at over 140° are Zr–O–Zr at 4.45 Å (180°). DFT often gives a metal weak moments that the real one lacks, so this one's may not be real.", "This is the lowest state found from six collinear starts. The list's distances and energies, per Zr, are from rougher runs with fewer k-points, on the structure relaxed from parallel spins. With the full k-points, and relaxed only where that promised a gain, the best other state lies 1.9 meV per Zr higher."]}}